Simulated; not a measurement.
{"formula": "Sr2MnWO6", "space_group": "P2_1/c", "property": "infrared spectrum", "method": {"name": "r²SCAN+U (U = 1.7 eV on Mn and 3 eV on W), from the harmonic vibrations at Γ and the Born charges, with those charges from Berry phases, and with the electronic permittivity in HSE06", "program": "dft", "known_error": "In our tests of r²SCAN on 200 measured infrared and Raman lines of 41 crystals, half of the frequencies were within 1.6% and nine in ten within 7%, soft ones worst, but no intensity was compared with a measurement; none of those tests was on a magnet."}, "notes": ["By symmetry, the optical modes are 12Ag + 12Bg, seen in Raman spectra alone; and 17Au + 16Bu, seen in infrared spectra alone.", "The lines are at their harmonic, transverse frequencies. Stability away from Γ wasn't calculated. Intensities are areas, averaged over directions and for a mole of the formula as it's written. A relative one has the largest as 100, and is null where symmetry forbids the line. Brackets give the direction of the field that is absorbed. Only the main shares of the kinetic energy are given. A line with no motion named may still stretch bonds.", "The values leave out spin–orbit coupling.", "The remaining notes are on the crystal's structure and ground state.", "In our tests on oxides of divalent Mn or Ni, the gap in r²SCAN with a U was mostly too narrow, by up to 1.8 eV.", "r²SCAN+U can choose the wrong magnetic order, or give one to a crystal that really has none."], "caution": "Some of these results are doubtful; see the notes after them.", "structure": {"cell": {"a": 5.679, "b": 5.694, "c": 9.819, "beta": 125.24}, "sites": [["Sr", "4e", 0.2543, 0.028, 0.7495], ["Mn", "2a", 0, 0, 0], ["W", "2d", 0.5, 0, 0.5], ["O", "4e", 0.2006, 0.0135, 0.2648], ["O", "4e", 0.2665, 0.7041, 0.0325], ["O", "4e", 0.3332, 0.2323, 0.0347]], "relaxed_in": "r²SCAN+U (U = 1.7 eV on Mn and 3 eV on W)", "starting_structure": "a measured one from the Crystallography Open Database"}, "values": {"infrared_active_lines": 33, "strongest_line_cm-1": 577, "its_intensity_km_per_mol": 1301, "total_intensity_km_per_mol": 10534, "highest_polar_longitudinal_frequency_cm-1": 741, "lines": [{"frequency_cm-1": 81, "symmetry": "Au (∥ b)", "relative_intensity": 0, "raman_active": false, "kinetic_energy": "Sr 46%, W 41%"}, {"frequency_cm-1": 86, "symmetry": "Bu (⊥ b)", "relative_intensity": 1, "raman_active": false, "kinetic_energy": "Sr 53%, W 40%"}, {"frequency_cm-1": 91, "symmetry": "Ag", "relative_intensity": null, "raman_active": true, "kinetic_energy": "Sr 70%, O 30%"}, {"frequency_cm-1": 100, "symmetry": "Au (∥ b)", "relative_intensity": 1, "raman_active": false, "kinetic_energy": "Sr 86%"}, {"frequency_cm-1": 108, "symmetry": "Bg", "relative_intensity": null, "raman_active": true, "kinetic_energy": "Sr 70%, O 30%"}, {"frequency_cm-1": 109, "symmetry": "Ag", "relative_intensity": null, "raman_active": true, "kinetic_energy": "Sr 53%, O 47%"}, {"frequency_cm-1": 117, "symmetry": "Bu (⊥ b)", "relative_intensity": 6, "raman_active": false, "kinetic_energy": "Sr 31%, Mn 25%, W 24%"}, {"frequency_cm-1": 121, "symmetry": "Bg", "relative_intensity": null, "raman_active": true, "kinetic_energy": "O 68%, Sr 32%", "motion": "turns WO₆ groups"}, {"frequency_cm-1": 124, "symmetry": "Au (∥ b)", "relative_intensity": 3, "raman_active": false, "kinetic_energy": "W 46%, Mn 23%, Sr 20%"}, {"frequency_cm-1": 129, "symmetry": "Au (∥ b)", "relative_intensity": 8, "raman_active": false, "kinetic_energy": "W 42%, Mn 23%, Sr 22%"}, {"frequency_cm-1": 130, "symmetry": "Bg", "relative_intensity": null, "raman_active": true, "kinetic_energy": "O 72%, Sr 28%", "motion": "turns WO₆ groups"}, {"frequency_cm-1": 134, "symmetry": "Bu (⊥ b)", "relative_intensity": 24, "raman_active": false, "kinetic_energy": "Sr 58%, W 19%, O 17%"}, {"frequency_cm-1": 136, "symmetry": "Ag", "relative_intensity": null, "raman_active": true, "kinetic_energy": "Sr 96%"}, {"frequency_cm-1": 143, "symmetry": "Au (∥ b)", "relative_intensity": 19, "raman_active": false, "kinetic_energy": "Sr 60%, O 16%"}, {"frequency_cm-1": 144, "symmetry": "Bg", "relative_intensity": null, "raman_active": true, "kinetic_energy": "Sr 78%, O 22%"}, {"frequency_cm-1": 149, "symmetry": "Bu (⊥ b)", "relative_intensity": 15, "raman_active": false, "kinetic_energy": "Sr 59%, W 19%, O 15%"}, {"frequency_cm-1": 167, "symmetry": "Bg", "relative_intensity": null, "raman_active": true, "kinetic_energy": "Sr 78%, O 22%"}, {"frequency_cm-1": 168, "symmetry": "Ag", "relative_intensity": null, "raman_active": true, "kinetic_energy": "Sr 70%, O 30%"}, {"frequency_cm-1": 184, "symmetry": "Au (∥ b)", "relative_intensity": 40, "raman_active": false, "kinetic_energy": "Mn 66%, O 24%"}, {"frequency_cm-1": 195, "symmetry": "Bu (⊥ b)", "relative_intensity": 63, "raman_active": false, "kinetic_energy": "Mn 71%, O 26%"}, {"frequency_cm-1": 199, "symmetry": "Bu (⊥ b)", "relative_intensity": 19, "raman_active": false, "kinetic_energy": "Mn 62%, O 28%"}, {"frequency_cm-1": 201, "symmetry": "Bu (⊥ b)", "relative_intensity": 42, "raman_active": false, "kinetic_energy": "Mn 63%, O 23%"}, {"frequency_cm-1": 202, "symmetry": "Au (∥ b)", "relative_intensity": 1, "raman_active": false, "kinetic_energy": "O 50%, Mn 43%"}, {"frequency_cm-1": 206, "symmetry": "Au (∥ b)", "relative_intensity": 16, "raman_active": false, "kinetic_energy": "Mn 65%, O 29%"}, {"frequency_cm-1": 209, "symmetry": "Ag", "relative_intensity": null, "raman_active": true, "kinetic_energy": "O 95%", "motion": "turns WO₆ groups"}, {"frequency_cm-1": 232, "symmetry": "Au (∥ b)", "relative_intensity": 1, "raman_active": false, "kinetic_energy": "O 81%", "motion": "bends WO₆ groups"}, {"frequency_cm-1": 235, "symmetry": "Ag", "relative_intensity": null, "raman_active": true, "kinetic_energy": "O 94%", "motion": "turns WO₆ groups"}, {"frequency_cm-1": 242, "symmetry": "Au (∥ b)", "relative_intensity": 2, "raman_active": false, "kinetic_energy": "O 61%, Mn 16%", "motion": "bends WO₆ groups"}, {"frequency_cm-1": 243, "symmetry": "Bu (⊥ b)", "relative_intensity": 3, "raman_active": false, "kinetic_energy": "O 84%", "motion": "bends WO₆ groups"}, {"frequency_cm-1": 253, "symmetry": "Bg", "relative_intensity": null, "raman_active": true, "kinetic_energy": "O 88%", "motion": "turns WO₆ groups"}, {"frequency_cm-1": 258, "symmetry": "Bu (⊥ b)", "relative_intensity": 1, "raman_active": false, "kinetic_energy": "O 79%", "motion": "bends WO₆ groups"}, {"frequency_cm-1": 285, "symmetry": "Au (∥ b)", "relative_intensity": 2, "raman_active": false, "kinetic_energy": "O 85%", "motion": "bends WO₆ groups"}, {"frequency_cm-1": 292, "symmetry": "Au (∥ b)", "relative_intensity": 71, "raman_active": false, "kinetic_energy": "O 47%, W 40%", "motion": "bends WO₆ groups"}, {"frequency_cm-1": 296, "symmetry": "Bu (⊥ b)", "relative_intensity": 19, "raman_active": false, "kinetic_energy": "O 62%, W 21%, Mn 16%", "motion": "bends WO₆ groups"}, {"frequency_cm-1": 309, "symmetry": "Bu (⊥ b)", "relative_intensity": 65, "raman_active": false, "kinetic_energy": "O 70%, W 23%", "motion": "bends WO₆ groups"}, {"frequency_cm-1": 318, "symmetry": "Bu (⊥ b)", "relative_intensity": 87, "raman_active": false, "kinetic_energy": "O 68%, W 24%", "motion": "bends WO₆ groups"}, {"frequency_cm-1": 364, "symmetry": "Bu (⊥ b)", "relative_intensity": 1, "raman_active": false, "kinetic_energy": "O 73%, W 16%", "motion": "bends WO₆ groups"}, {"frequency_cm-1": 375, "symmetry": "Au (∥ b)", "relative_intensity": 2, "raman_active": false, "kinetic_energy": "O 76%, W 15%", "motion": "bends WO₆ groups"}, {"frequency_cm-1": 388, "symmetry": "Ag", "relative_intensity": null, "raman_active": true, "kinetic_energy": "O 100%", "motion": "bends WO₆ groups"}, {"frequency_cm-1": 411, "symmetry": "Bg", "relative_intensity": null, "raman_active": true, "kinetic_energy": "O 99%", "motion": "bends WO₆ groups"}, {"frequency_cm-1": 432, "symmetry": "Bg", "relative_intensity": null, "raman_active": true, "kinetic_energy": "O 100%", "motion": "bends WO₆ groups"}, {"frequency_cm-1": 435, "symmetry": "Au (∥ b)", "relative_intensity": 1, "raman_active": false, "kinetic_energy": "O 87%", "motion": "bends WO₆ groups"}, {"frequency_cm-1": 440, "symmetry": "Ag", "relative_intensity": null, "raman_active": true, "kinetic_energy": "O 100%", "motion": "bends WO₆ groups"}, {"frequency_cm-1": 445, "symmetry": "Ag", "relative_intensity": null, "raman_active": true, "kinetic_energy": "O 100%", "motion": "bends WO₆ groups"}, {"frequency_cm-1": 466, "symmetry": "Bg", "relative_intensity": null, "raman_active": true, "kinetic_energy": "O 100%", "motion": "bends WO₆ groups"}, {"frequency_cm-1": 570, "symmetry": "Bu (⊥ b)", "relative_intensity": 2, "raman_active": false, "kinetic_energy": "O 95%", "motion": "stretches W–O antisymmetrically"}, {"frequency_cm-1": 571, "symmetry": "Ag", "relative_intensity": null, "raman_active": true, "kinetic_energy": "O 100%", "motion": "stretches W–O antisymmetrically"}, {"frequency_cm-1": 574, "symmetry": "Bg", "relative_intensity": null, "raman_active": true, "kinetic_energy": "O 100%", "motion": "stretches W–O antisymmetrically"}, {"frequency_cm-1": 575, "symmetry": "Ag", "relative_intensity": null, "raman_active": true, "kinetic_energy": "O 100%", "motion": "stretches W–O antisymmetrically"}, {"frequency_cm-1": 577, "symmetry": "Au (∥ b)", "relative_intensity": 100, "raman_active": false, "kinetic_energy": "O 97%", "motion": "stretches W–O antisymmetrically"}, {"frequency_cm-1": 582, "symmetry": "Au (∥ b)", "relative_intensity": 2, "raman_active": false, "kinetic_energy": "O 95%", "motion": "stretches W–O antisymmetrically"}, {"frequency_cm-1": 586, "symmetry": "Bu (⊥ b)", "relative_intensity": 99, "raman_active": false, "kinetic_energy": "O 97%", "motion": "stretches W–O antisymmetrically"}, {"frequency_cm-1": 591, "symmetry": "Bu (⊥ b)", "relative_intensity": 93, "raman_active": false, "kinetic_energy": "O 97%", "motion": "stretches W–O antisymmetrically"}, {"frequency_cm-1": 599, "symmetry": "Au (∥ b)", "relative_intensity": 0, "raman_active": false, "kinetic_energy": "O 92%", "motion": "stretches W–O antisymmetrically"}, {"frequency_cm-1": 714, "symmetry": "Bg", "relative_intensity": null, "raman_active": true, "kinetic_energy": "O 99%", "motion": "stretches W–O antisymmetrically"}, {"frequency_cm-1": 801, "symmetry": "Bg", "relative_intensity": null, "raman_active": true, "kinetic_energy": "O 100%", "motion": "stretches W–O symmetrically"}, {"frequency_cm-1": 814, "symmetry": "Ag", "relative_intensity": null, "raman_active": true, "kinetic_energy": "O 100%", "motion": "stretches W–O symmetrically"}]}, "ground_state": {"method": "r²SCAN+U", "program": "dft", "energy_above_hull_meV_per_atom": 0, "magnetic_order": "antiferromagnetic"}, "notes_on_the_results": {"notes": ["The field's k-mesh was a little too coarse. So HSE06's response is corrected by half of the change that PBEsol+U shows from that mesh to a converged one, since HSE06's electronic permittivity changed by about that share in our tests. Uncorrected, the mean electronic permittivity is 4.26. In our tests HSE06's electronic permittivity was 5% below the measured one in MnO, and 7 to 25% below PBEsol+U's in four oxides.", "The second strongest line, at 586 cm⁻¹, is 99% as strong as the strongest, so a small error could make them change places.", "The Born charges, as means over directions and each element's atoms, are 2.54 for Sr, 2.92 for Mn, 7.46 for W and −2.58 for O.", "The remaining notes are on the crystal's structure and ground state.", "In rougher runs, whose k-points may differ, another magnetic order has nearly the lowest one's energy, and a gap in r²SCAN+U that is about 0.4 eV narrower."]}, "run_times": {"this_property": ["r²SCAN+U finite-difference Γ-point phonons with their ground state (40 atoms, 32 k-points, spin-polarised): 70 min on 16 vCPUs (AMD EPYC).", "r²SCAN+U single point with Berry-phase polarisation, 31 runs (40 atoms, 45 k-points, spin-polarised): 2.9 to 7.6 min each on 16 vCPUs, summing to 2.6 h.", "HSE06 single point (40 atoms, 12 k-points, spin-polarised): 94 s on 16 vCPUs (AMD EPYC).", "HSE06 DFPT permittivity and Born charges with their ground state (40 atoms, 12 k-points, spin-polarised): 48 min on 32 vCPUs (AMD EPYC).", "PBEsol+U single point (40 atoms, 16 k-points, spin-polarised): 40 s on 4 vCPUs (AMD EPYC).", "PBEsol+U single point (40 atoms, 80 k-points, spin-polarised): 31 s on 16 vCPUs (AMD EPYC).", "PBEsol+U single point with band energies, 2 runs (40 atoms, 80 k-points, spin-polarised): 43 s (bands at 10 k-points) and 64 s (bands at 72 k-points) on 16 vCPUs (AMD EPYC).", "PBEsol+U DFPT permittivity and Born charges with their ground state (40 atoms, 12 k-points, spin-polarised): 5.4 min on 16 vCPUs (Intel Xeon).", "PBEsol+U DFPT permittivity and Born charges with their ground state (40 atoms, 32 k-points, 128-point k-mesh for the field's response in a reduced basis, spin-polarised): 8.4 min on 32 vCPUs (AMD EPYC).", "Together these used 92 vCPU-hours."]}}